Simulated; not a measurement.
{"defect": "Ga in place of Si", "place": "2.8 Å into the amorphous SiO₂ from interface 1, amorphous InGaZnO₄ under amorphous SiO₂", "stack": "amorphous SiO₂ on amorphous InGaZnO₄ (model 2)", "series": ["Ga on the Si site of amorphous SiO₂ in a stack of amorphous SiO₂ on amorphous InGaZnO₄ (model 2), by its depth at interface 1, amorphous InGaZnO₄ under amorphous SiO₂"], "model": "The clean cell has 245 atoms and is 11.0 × 11.0 Å in the plane. It repeats 14 Å of amorphous InGaZnO₄ and 13 Å of amorphous SiO₂, with no vacuum. The periodic stack has 14 Å of amorphous InGaZnO₄ and 13 Å of amorphous SiO₂, with two abrupt interfaces and no hydrogen. Both glasses were melted and quenched together, with walls to keep their cations from mixing, on the learned potential NEP89, and then annealed on the learned potential PET-MAD, while a restraint kept the layers from polarising along the normal. This one was chosen from 8 that r²SCAN relaxed, by their energies, gaps, built-in fields and odd coordinations. r²SCAN aged it by keeping whichever of 280 local disturbances lowered it, and relaxed its atoms and its period at a fixed area. It is one model of many possible local structures.", "method": "Plane-wave PAW DFT in our DFT code, with waves that fade out about a cutoff of 510 eV and end at 561, the one k-point (¼, ¼, ¼) and 0.01 eV of Gaussian smearing. The meta-GGA r²SCAN and the screened hybrid HSE06 each relaxed all the atoms, at a fixed lattice. The learned potential PET-MAD, which knows no charge, relaxed 48 starts near this site and proposed 14 forms. Rough neutral single points, and then the relaxed states' orbitals, suggested which charges could be stable with the Fermi level between about -1.3 and 4.2 eV on HSE06's scale below. No charge past ±4 was tried, nor past ±2 in a cell that differs from the clean one only by an O atom or an added H. r²SCAN relaxed the likeliest forms, and some that were built by rule, with the charge 0 or −1. In each charge that it held, it also relaxed any new form among the lowest two that another learned potential found from those forms and 32 or more distortions. That search had two rounds, whose starts and forms are counted together, repeats included. The second had more and other distortions, and handed up to twice as many forms to r²SCAN. HSE06 relaxed the lowest of them and further starts, with the charge +1, 0 or −1. Each charge's lowest state was then solved again, in every functional, with a free spin and a search for lower electronic states. A charge counts only if it stays at the defect. Its periodic images are removed by this study's own solution of Komsa and Pasquarello's model, with a Gaussian charge and a fitted dipole between layers of calculated permittivity, lined up at the far atoms. As a check, HSE06 relaxed each state again in a cell of twice the area, without that search. A layer's band edges are calculated apart, in the same functional on a k-mesh, and lined up by the potential at its inner atoms. They are the bulk material's, and lack a thin layer's confinement, though a monolayer's are those of the lone sheet. A crystal's have r²SCAN's shift from spin–orbit coupling, which nothing else has, and a glass's lie in the tails of its bands. No energy has vibrations or temperature.", "known_errors": "Against 10 measured levels of dangling bonds at Si and SiC under SiO₂, HSE06 was 0.58 eV off on average (28% of the gap). That failed our check, as it did no better between like cases than predicting no change. On Si its +1/0 levels were on average 0.31 eV too low (28%), and its 0/−1 levels 0.13 eV too high (12%). On SiC those of a C adatom over a second-layer C, which may not be the measured centre, were 2.01 eV too high (62%). Against 46 measured levels of main-group defects in bulk crystals, placed in the middle of such stacks' channels, HSE06 gave a value for 43, and was 0.13 eV off on average (7% of the gap). That missed our marks, but beat predicting no change between like cases. Against 24 measured levels of transition metals placed likewise, HSE06 was 0.18 eV off on average (13% of the gap). That passed our check. Against 9 measured levels in insulators, which are less surely assigned, HSE06 gave a value for 7, and was 0.54 eV off on average (8% of the insulator's calculated gap), mostly too low. That missed our marks, but beat predicting no change between like cases. Against 36 measured valence offsets at insulators, HSE06 was 0.73 eV off on average (36% of their size), mostly too low. That missed our marks, but beat predicting no change between like cases. HSE06's isotropic hyperfine couplings were a median of 22% from 9 measured ones. That missed our marks, but beat predicting no change between like cases. This stack's HSE06 barrier for holes from amorphous InGaZnO₄ into amorphous SiO₂, as a mean over its interfaces, is 0.48 eV (30%) under one laboratory's measurement. A 4×4 k-mesh moved r²SCAN's formation energies of seven defects by up to 0.03 eV (about 1%) in a stack on Si that is 12 Å wide, and a Si vacancy's by 0.18 eV (about 5%) in one of 11 Å. The search for forms had one round unless the method says two, and it can miss a lower one, above all in a glass. After one round, a harder search put some charge over 0.1 eV lower in r²SCAN in 18 of 70 random defects, by 0.55 eV on average (19% of those formation energies) and up to 1.3. After two, a third round did so in 8 of 50 others, by 0.47 eV on average (23% of those formation energies) and up to 1.0. A state with fewer than two unpaired electrons had our DFT code's light search for lower electronic states, and its standard one lowered none of 180 such states. In 139 defects, VASP's r²SCAN levels on the same structures differed by 0.02 eV on average (0.8% of the first layer's HSE06 gap).", "notes": ["In HSE06's charge +1 the stack's own anions have bonded to each other (O90–O177), which takes two holes. A level that makes such a bond may be the stack's own, and the search reaches it beside only some defects.", "The defect may have further levels in its own layer's wider gap, since a charge whose orbital lies in the bands of amorphous InGaZnO₄ can't be kept on it here."], "conventions": "Edges, levels and orbitals count from each functional's own valence edge of amorphous InGaZnO₄, where that layer comes nearest to the defect. A formation energy has the Fermi level there, and exchanges atoms with α-Ga and Si. A solid element has its r²SCAN structure, a dense k-mesh, and no spin unless it's Cr, Mn, Fe, Co or Ni. A hybrid's energy for a metal is a doubtful zero, as the program often warned there of an unstable state, and its search lowered Co and Ni by 0.1 to 0.3 eV an atom. Atoms keep their numbers in the clean stack. The near atoms' places count from the defect's centre, with z across the layers. Each is at its periodic image nearest that, so a bond may cross the cell's edge. An IAO charge is an atom's charge in our DFT code's intrinsic atomic orbitals. A distortion includes any shift of whole layers against each other, which so small a cell can exaggerate.", "the_site_in_the_clean_stack_in_HSE06": {"atoms": [{"atom": "Si156", "bonds_angstrom": ["O 1.609", "O 1.609", "O 1.613", "O 1.617"], "bond_angles_degrees": [103.6, 108.1, 109.8, 110.4, 111.3, 113.6], "iao_charge": 1.83}]}, "band_edges_eV": {"HSE06": {"amorphous InGaZnO₄": {"valence": 0.0, "conduction": 2.62}, "amorphous SiO₂": {"valence": -1.32, "conduction": 6.15}}, "HISS": {"amorphous InGaZnO₄": {"valence": 0.0, "conduction": 3.55}, "amorphous SiO₂": {"valence": -1.48, "conduction": 7.07}}, "TASK": {"amorphous InGaZnO₄": {"valence": 0.0, "conduction": 2.47}, "amorphous SiO₂": {"valence": -1.54, "conduction": 6.96}}, "r²SCAN": {"amorphous InGaZnO₄": {"valence": 0.0, "conduction": 1.51}, "amorphous SiO₂": {"valence": -1.3, "conduction": 5.07}}}, "lowest held charges as the Fermi level rises through the gap of amorphous InGaZnO₄": {"HSE06": ["+1", "−1"], "HISS": ["+1", "−1"], "TASK": ["−1"], "r²SCAN": ["−1"]}, "charge_transition_levels": [{"charges": "+1/0", "eV": {"HSE06": 0.79, "HISS": 1.27, "TASK": -0.46}, "against amorphous InGaZnO₄": {"in the gap": ["HSE06", "HISS"], "under the valence edge": ["TASK"]}, "in_HSE06": {"both_charges_can_be_the_lowest": false, "mass_weighted_distortion_angstrom_root_u": 7.5, "note": "The two charges differ in their bonds, so the distortion and any relaxation energy include that rebonding, which may have a barrier.", "from the edges of amorphous InGaZnO₄, eV": {"over_valence": 0.79, "under_conduction": 1.84}, "from the edges of amorphous SiO₂, eV": {"over_valence": 2.11, "under_conduction": 5.37}, "eV in a cell of twice the area": 0.87}}, {"charges": "+1/−1", "eV": {"HSE06": 0.72, "HISS": 1.16, "TASK": -0.41}, "against amorphous InGaZnO₄": {"in the gap": ["HSE06", "HISS"], "under the valence edge": ["TASK"]}, "in_HSE06": {"both_charges_can_be_the_lowest": true, "mass_weighted_distortion_angstrom_root_u": 12.3, "note": "The two charges differ in their bonds, so the distortion and any relaxation energy include that rebonding, which may have a barrier.", "from the edges of amorphous InGaZnO₄, eV": {"over_valence": 0.72, "under_conduction": 1.9}, "from the edges of amorphous SiO₂, eV": {"over_valence": 2.04, "under_conduction": 5.43}, "eV in a cell of twice the area": 0.76}}, {"charges": "0/−1", "eV": {"HSE06": 0.65, "HISS": 1.05, "TASK": -0.36}, "against amorphous InGaZnO₄": {"in the gap": ["HSE06", "HISS"], "under the valence edge": ["TASK"]}, "in_HSE06": {"both_charges_can_be_the_lowest": false, "mass_weighted_distortion_angstrom_root_u": 6.1, "from the edges of amorphous InGaZnO₄, eV": {"over_valence": 0.65, "under_conduction": 1.97}, "from the edges of amorphous SiO₂, eV": {"over_valence": 1.97, "under_conduction": 5.5}, "at the fixed atoms of charge 0": {"vertical_level_eV": 2.64, "relaxation_energy_eV": 1.99}, "eV in a cell of twice the area": 0.65}}], "U = E(q+1) + E(q−1) − 2E(q), in eV, by q": {"0": {"HSE06": -0.13, "HISS": -0.22, "TASK": 0.1}}, "charge_states": [{"charge": "+1", "formation_energy_eV": {"HSE06": 5.23, "HISS": 5.12}, "in_HSE06": {"net_spin_moment_mu_B": 0, "atoms": [{"atom": "Ga246", "bonds_angstrom": {"O102": 1.748, "O136": 1.766, "O104": 1.798, "O177": 2.137}, "bond_angles_degrees": [87.6, 96.1, 103.4, 106.8, 109.0, 139.6], "iao_charge": 1.26}, {"atom": "In33", "bonds_angstrom": {"O106": 2.067, "O79": 2.1, "O78": 2.111, "O122": 2.138, "O241": 2.18}, "iao_charge": 1.27, "iao_charge_in_the_clean_stack": 1.25}, {"atom": "O186", "bonds_angstrom": {"Si157": 1.601, "Zn44": 1.919}, "bond_angles_degrees": [124.5], "iao_charge": -1.07, "iao_charge_in_the_clean_stack": -1.03}, {"atom": "In34", "bonds_angstrom": {"O98": 2.026, "O222": 2.094, "O78": 2.129, "O183": 2.201, "O82": 2.344}, "iao_charge": 1.29, "iao_charge_in_the_clean_stack": 1.29}, {"atom": "O192", "bonds_angstrom": {"Si158": 1.606, "In23": 2.277, "In36": 2.365}, "bond_angles_degrees": [91.6, 97.7, 105.7], "iao_charge": -0.9, "iao_charge_in_the_clean_stack": -0.91}, {"atom": "In36", "bonds_angstrom": {"O134": 1.995, "O221": 2.024, "O120": 2.113, "O233": 2.229, "O192": 2.365}, "iao_charge": 1.32, "iao_charge_in_the_clean_stack": 1.34}, {"atom": "O87", "bonds_angstrom": {"Si149": 1.594, "Si158": 1.619}, "bond_angles_degrees": [132.8], "iao_charge": -0.89, "iao_charge_in_the_clean_stack": -0.88}], "new_bonds_angstrom": {"In36–O192": 2.36, "O90–O177": 1.44, "O102–Ga246": 1.75, "O104–Ga246": 1.8, "O136–Ga246": 1.77, "O177–Ga246": 2.14}, "broken_bonds_angstrom": {"In33–O186": 2.78, "In34–O192": 2.8, "In36–O87": 2.85}, "largest_move_of_a_host_atom_angstrom": {"within 5 Å": 0.87, "beyond": 0.47}, "included_correction_for_periodic_images_eV": 0.03, "near_atoms_angstrom": {"Ga246": [-0.12, -0.05, 0.2], "O104": [1.12, -1.36, 0.24], "O136": [-1.58, -0.66, -0.59], "O102": [0.36, 1.13, 1.4], "O177": [0.82, 0.66, -1.58], "O90": [0.95, -0.56, -2.34], "Si149": [1.51, -1.78, -1.21], "Si160": [-0.53, 2.41, 1.72], "O185": [-1.93, 2.15, 0.92], "Si154": [-2.39, -0.71, -1.96], "Si157": [1.41, 2.19, -2.29], "O224": [-1.64, 0.14, -3.17], "O204": [1.75, 2.98, -0.91], "O205": [0.8, -3.11, -1.72], "O87": [3.08, -1.72, -1.53], "O237": [0.1, 3.74, 1.03], "O200": [1.97, -0.59, 3.54], "O98": [-2.41, -2.19, -2.64], "O186": [0.19, 2.79, -3.12], "O233": [2.63, 1.76, -3.26], "Zn44": [-1.08, 1.75, -4.11], "O134": [4.69, 0.86, -1.14], "In36": [4.33, 0.35, -3.04], "Si158": [4.09, -2.75, -2.27], "O241": [-2.63, 4.51, -2.38], "O79": [0.14, -5.14, -3.07], "O82": [-1.87, -1.97, -5.49], "In34": [-3.51, -2.97, -4.15], "O221": [3.9, -0.53, -4.81], "O192": [5.22, -1.84, -2.95], "O106": [-2.0, 3.13, -5.07], "O120": [-5.15, 1.76, -3.45], "In33": [-1.38, 4.86, -4.13], "In23": [4.58, -2.51, -5.04], "O78": [-2.75, -4.77, -4.98], "O222": [-4.51, -2.04, -5.74], "O122": [-0.11, -5.36, -5.66], "O183": [-5.27, -4.28, -4.37]}}, "change of HSE06's formation energy in a cell of twice the area, eV": -0.08}, {"charge": "0", "formation_energy_eV": {"HSE06": 6.02, "HISS": 6.39}, "in_HSE06": {"net_spin_moment_mu_B": 1, "atoms": [{"atom": "Ga246", "bonds_angstrom": {"O102": 1.769, "O136": 1.781, "O104": 1.795, "O177": 1.95}, "bond_angles_degrees": [95.4, 103.3, 104.5, 107.4, 112.5, 128.1], "iao_charge": 1.23}, {"atom": "O177", "bonds_angstrom": {"Si157": 1.669, "Ga246": 1.95}, "bond_angles_degrees": [159.9], "iao_charge": -0.58, "iao_charge_in_the_clean_stack": -0.94}, {"atom": "O90", "bonds_angstrom": {"Si149": 1.637, "In29": 2.058}, "bond_angles_degrees": [128.9], "iao_charge": -0.78, "iao_charge_in_the_clean_stack": -0.91}], "new_bonds_angstrom": {"O102–Ga246": 1.77, "O104–Ga246": 1.79, "O136–Ga246": 1.78, "O177–Ga246": 1.95}, "largest_move_of_a_host_atom_angstrom": {"within 5 Å": 0.48, "beyond": 0.27}, "hirshfeld_spins": {"O177": 0.61, "O90": 0.26}, "hyperfine_couplings_MHz": [{"atom": "O177", "isotope": "O-17", "isotropic": -90.0, "principal_values": [-304.0, 16.9, 17.2]}, {"atom": "O90", "isotope": "O-17", "isotropic": -101.5, "principal_values": [-193.8, -55.6, -54.9]}, {"atom": "Ga246", "isotope": "Ga-69", "isotropic": -33.4, "principal_values": [-34.8, -33.6, -32.0]}, {"atom": "O204", "isotope": "O-17", "isotropic": -9.7, "principal_values": [-29.0, -0.2, -0.1]}], "localised_orbitals": [{"eV": 1.89, "spin": "down", "filling": 0.0, "share_on_the_near_atoms": 0.94, "largest_shares": {"O177": 0.57, "O90": 0.24}}], "included_correction_for_periodic_images_eV": 0.0, "near_atoms_angstrom": {"Ga246": [0.0, 0.0, 0.0], "O102": [0.3, 1.0, 1.43], "O136": [-1.56, -0.59, -0.63], "O104": [1.28, -1.26, -0.04], "O177": [0.75, 1.06, -1.45], "Si149": [1.56, -1.7, -1.53], "O90": [0.91, -0.75, -2.7], "Si160": [-0.51, 2.33, 1.74], "O185": [-1.94, 2.18, 0.97], "Si154": [-2.4, -0.67, -1.98], "Si157": [1.32, 2.39, -2.29], "O224": [-1.78, 0.21, -3.22], "O205": [0.95, -3.17, -1.78], "O237": [0.17, 3.65, 1.08], "O204": [1.8, 3.26, -1.0], "O87": [3.17, -1.59, -1.85], "O200": [1.99, -0.54, 3.56], "In29": [-0.41, -1.25, -4.2]}}, "change of HSE06's formation energy in a cell of twice the area, eV": 0.0}, {"charge": "−1", "formation_energy_eV": {"HSE06": 6.67, "HISS": 7.44, "r²SCAN": 5.77}, "in_HSE06": {"net_spin_moment_mu_B": 0, "atoms": [{"atom": "Ga246", "bonds_angstrom": {"O102": 1.8, "O104": 1.802, "O136": 1.81, "O177": 1.824}, "bond_angles_degrees": [100.4, 103.4, 109.0, 110.4, 112.5, 120.7], "iao_charge": 1.2}], "new_bonds_angstrom": {"O102–Ga246": 1.8, "O104–Ga246": 1.8, "O136–Ga246": 1.81, "O177–Ga246": 1.82}, "largest_move_of_a_host_atom_angstrom": {"within 5 Å": 0.33, "beyond": 0.2}, "included_correction_for_periodic_images_eV": 0.11, "near_atoms_angstrom": {"Ga246": [0.01, 0.2, -0.19], "O104": [1.41, -0.93, -0.25], "O102": [0.18, 0.86, 1.47], "O136": [-1.51, -0.66, -0.7], "O177": [0.21, 1.48, -1.48], "Si149": [1.6, -1.64, -1.64], "Si160": [-0.47, 2.25, 1.79], "O185": [-1.96, 2.23, 1.1], "Si154": [-2.38, -0.7, -2.02], "O90": [1.04, -0.91, -2.94], "Si157": [1.2, 2.46, -2.23], "O205": [1.04, -3.15, -1.55], "O237": [0.27, 3.52, 1.11], "O224": [-1.82, 0.18, -3.29], "O204": [1.89, 3.39, -1.06], "O87": [3.26, -1.58, -1.89], "O200": [2.03, -0.52, 3.55]}}, "change of HSE06's formation energy in a cell of twice the area, eV": 0.01, "higher_forms_without_the_electronic_search": {"r²SCAN": [{"eV_higher": 1.47, "net_spin_moment_mu_B": 0, "new_bonds_angstrom": {"Zn44–O177": 2.2, "O90–Ga246": 1.88, "O102–Ga246": 1.8, "O104–Si172": 1.78, "O136–Ga246": 1.79, "O177–Ga246": 1.86}, "broken_bonds_angstrom": {"In29–O90": 2.61}}]}}], "to_add_to_HSE06's_formation_energies_eV": {"with Si from amorphous SiO₂ that is in equilibrium with the element O": -8.58}, "charges_tried_and_not_held": {"r²SCAN": {"0": "a hole lay in the stack's own filled states, wholly or in part"}}, "agreement_of_the_functionals": {"formation_energies_of_one_sign": "3 of 3"}, "run_times": ["r²SCAN relaxation in our DFT code, 8 runs (245 atoms): 64 to 494 s each on 16 vCPUs (AMD EPYC, Intel Xeon).", "search of the defect's forms with the learned potential PET-MAD, 2 runs (245 atoms): 271 to 337 s each on 16 vCPUs (AMD EPYC).", "r²SCAN single point with a search for lower states in our DFT code, 2 runs (245 atoms): 119 to 131 s each on 16 vCPUs (AMD EPYC).", "r²SCAN rough single points on the proposed forms in our DFT code, 2 runs (245 atoms): 112 to 122 s each on 16 vCPUs (AMD EPYC).", "relaxations with a learned potential, and not DFT, 2 runs (245 atoms): 7 to 8 s each on one shared H100.", "HSE06 relaxation in our DFT code, 3 runs (245 atoms): 499 to 2,075 s each on 16 vCPUs (AMD EPYC, Intel Xeon).", "HSE06 single point with a search for lower states in our DFT code (245 atoms): 36 s on one H200.", "HSE06 relaxation in our DFT code (245 atoms): 3,299 s on 32 vCPUs (AMD EPYC 9755).", "HSE06 single point with a search for lower states in our DFT code, 4 runs (245 atoms): 777 to 1,855 s each on 32 vCPUs (AMD EPYC, Intel Xeon).", "HISS single point with a search for lower states in our DFT code, 3 runs (245 atoms): 763 to 876 s each on 32 vCPUs (AMD EPYC).", "HISS single point with a search for lower states in our DFT code (245 atoms): 61 s on one H200.", "TASK single point with a search for lower states in our DFT code, 4 runs (245 atoms): 143 to 245 s each on 16 vCPUs (AMD EPYC).", "HSE06 relaxation in our DFT code (490 atoms): 28 s on one H200.", "HSE06 relaxation in our DFT code, 3 runs (490 atoms): 58 to 117 s each on one H100."]}